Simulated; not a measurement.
{"formula": "VAu3Al", "space_group": "P-1", "property": "magnetic ground state among collinear orders", "method": {"name": "r²SCAN", "program": "dft", "known_error": "On metals of V to Ni other than oxides and halides in our tests, it told rightly whether a magnet has a net moment or is an antiferromagnet in 82 of 96, made strong magnets' net moments 14% too large on average, and gave moments to 13 of 22 that have no magnetic order. Its competing phases and elements may have used any of our builds. Put on one zero, their energies agreed within 0.13 meV per atom in nine of ten, but about one magnetic run in fifty ended in another state."}, "notes": ["The moments are spins alone, and a site's is that within a sphere whose radius is about 0.4 of its atom's shortest bond.", "The values with spin–orbit coupling rest on a further run, with no atom moved and the spins started along c. All the others leave it out.", "The crystal's structure is within 0.1 Å of space group C2/m.", "Plain r²SCAN's moments in the antiferromagnetic metals that we tested were about right where the measured ones are large, but 1 to 2 μB too high where those are about 2 μB or less. Plain r²SCAN also gives moments, small or large, to many metals that have no magnetic order."], "caution": "Some of these results are doubtful; see the notes after them.", "structure": {"cell": {"a": 3.154, "b": 7.067, "c": 7.672, "alpha": 103.25, "beta": 101.85, "gamma": 90.09}, "sites": [["V", "2i", 0.0909, 0.045, 0.1788], ["Au", "2i", 0.305, 0.148, 0.6134], ["Au", "2i", 0.3065, 0.6584, 0.6123], ["Au", "2i", 0.4972, 0.7143, 0.9993], ["Al", "2i", 0.1124, 0.5569, 0.2245]], "relaxed_in": "r²SCAN", "starting_structure": "a calculated one from the Alexandria database"}, "values": {"magnetic_order": "antiferromagnetic", "kind_of_order_is_decided_in_this_method": true, "net_moment_μB_per_formula_unit": 0.0, "site_moments_μB": {"V": [2.05, -2.05]}, "with_spin_orbit": {"sizes_of_spin_moments_μB": {"V": 2.04}}, "without_it_on_the_same_k_points": {"sizes_of_spin_moments_μB": {"V": 2.05}}}, "ground_state": {"method": "r²SCAN", "program": "dft", "energy_above_hull_meV_per_atom": 16}, "notes_on_the_results": {"notes": ["By their coarse meshes of k-points, the list's energies can be several meV off.", "The runs in the list of orders had another structure, spin state or filling of the orbitals than the ground state, so their energies don't measure the coupling of its spins.", "The crystal's relaxation began in space group P2_1/m with 10 atoms in the primitive cell, and didn't keep that symmetry.", "Spins are opposed in all of the V–V pairs at 2.61 Å and in all at 3.15 Å. The spins form alternating (1 −1 2) layers, 2.2 Å apart.", "This is the lowest state found from 26 collinear starts. The list's distances and energies, per V, are from rougher runs with fewer k-points, on one structure from earlier in the search, far from the final one. With the two compared states relaxed and with the full k-points, this state lies 427 meV per V below parallel spins. The list leaves out further states, from +11.7 up.", "This order ends lower than in the list, after a relaxation that strains the crystal by up to 12.1% and shifts atoms by up to 0.81 Å.", "A start with parallel spins that is relaxed from this order's structure ends 140 meV per V above it. So the larger difference holds a change of structure, and isn't only a coupling of the spins.", "Parallel spins gain 172 meV per V when they are relaxed from the opposed order's symmetrised structure and larger moments. That shifts atoms by up to 0.75 Å, and the gain includes any tilts or other moves that come with it. The comparison of the orders is with that state."]}}